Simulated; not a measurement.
{"formula": "Sc3Ga5O12", "space_group": "Ia-3d", "property": "point defect", "of": {"defect": "Zr on Sc's site"}, "method": {"name": "HSE06 supercell at one k-point, with the atoms held where r²SCAN left them after a search in PBEsol, and corrected for its size", "program": "VASP 6.6.1, with our DFT code for the band gap and the permittivities, and pydefect 0.10.1 for the correction"}, "notes": ["Charges from +1 to −1 were calculated, in a supercell of 80 atoms whose images lie 10.3 Å apart. There, at one mean-value k-point, away from Γ, VASP relaxed twelve defect structures with PBEsol, and then, with r²SCAN, the best at each charge that the defect held. A relaxation stops, often at its first step in the second functional, once it is predicted to gain under 4 meV more in the first or 8 meV in the second, and that gain is counted. One that runs out of steps may have up to 50 meV left. The size correction (after Kumagai and Oba) uses a static permittivity of 21.", "Only the nearest neighbours are listed, so longer bonds may be left out.", "The remaining notes are on the crystal's structure and ground state.", "The gap in r²SCAN is typically 20 to 30% too narrow, by our tests."], "caution": "Some of these results are doubtful; see the notes after them.", "structure": {"cell": {"a": 11.95}, "sites": [["Sc", "24c", 0.125, 0, 0.25], ["Ga", "16a", 0, 0, 0], ["Ga", "24d", 0.375, 0, 0.25], ["O", "96h", 0.0242, 0.0596, 0.6519]], "relaxed_in": "r²SCAN", "starting_structure": "a calculated one from the Alexandria database"}, "values": {"host_band_gap_eV": 5.45, "stable_charges": [1, 0], "further_charges_may_be_stable": true, "transition_levels": [{"charges": "+1/0", "above_valence_band_eV": null, "below_conduction_band_eV": null}]}, "ground_state": {"method": "r²SCAN", "program": "our DFT code", "energy_above_hull_meV_per_atom": 51, "magnetic_order": "none"}, "notes_on_the_results": {"notes": ["VASP then ran HSE06 on three of the defect's structures and on the perfect cell, with the atoms held. Those are the states that were stable in r²SCAN or might become so, with any other spin that lay lowest in PBEsol but that neither of the two could hold, and the hybrid hasn't tested any other charge. The valence-band top is the perfect cell's highest level, moved by r²SCAN's step from its k-point to the true top, and the gap of 5.4 eV is HSE06's by our DFT code.", "As the Fermi level rises through the gap, the defect's charge goes from +1 to 0. (+1/0) isn't settled: at a charge of 0, the study in r²SCAN, with self-interaction taken out, traps its electron, and the hybrid binds it less than that study does, and by under 0.6 eV if at all, on a structure from that study. It isn't known whether the defect can turn negative.", "Counting from the valence-band top, the study from r²SCAN's energies, in the same gap, has (+1/0) at 4.64 eV. That study's energy at a charge of 0 isn't plain r²SCAN's, whose self-interaction tends to spread a carrier. The trapped electron's energy is taken from its orbital, as calculated in the same structure without that carrier.", "At a charge of +1, it has 8 O at 2.22 to 2.28 Å, where Sc had 8 O at 2.25 to 2.32 Å.", "With self-interaction taken out, the study in r²SCAN traps an electron 0.80 eV from the conduction-band bottom, at a charge of 0. Methods can differ by half an eV or more on such a carrier, even on one structure.", "Where Zr has a partly filled d or f shell, its levels are less sure, since its structures and spins come from semilocal functionals, and a hybrid too can misplace such a shell. At a charge of −1 the extra electrons spread widely from each of the search's usual starting structures that settled in PBEsol, whose conduction band lies too low. So four distorted starting structures were relaxed again at a k-point where that band lies 0.32 eV higher. The lowest structure that kept those electrons localised was relaxed in r²SCAN at the usual k-point, and kept them there too.", "These further numbers aren't settled. A state at a charge of 0 isn't counted, since a carrier is bound less than in r²SCAN with its self-interaction taken out. If it is counted, then by HSE06's own states, at +1 and 0, (+1/0) lies 0.45 eV below the conduction-band bottom.", "No starting structure put a second electron into the first one's distortion, so a state with two may lie lower than any here, which would deepen its level or add one.", "HSE06 often makes so wide a gap too narrow, by a few tenths of an eV or, in the widest, by over 2 eV, so levels may lie further from one edge or both than is given, and one just inside the true gap may be missed."], "on_the_method": {"known_error": "Twenty donors' levels were 0.13 eV from measured ones on average, but the eight deeper than 0.1 eV were 0.3 off and the worst 1.2."}}, "run_times": {"this_property": ["Our DFT code, r²SCAN single point (80 atoms, 3×3×3 k-mesh): 19 s on 4 vCPUs (Intel Xeon 6975P-C).", "Our DFT code, HSE06 single point (80 atoms, 2×2×2 k-mesh): 4.2 min on 16 vCPUs (Intel Xeon).", "Our DFT code, r²SCAN single point with band energies (80 atoms, 3×3×3 k-mesh, bands at 4 k-points): 25 s on 4 vCPUs (Intel Xeon 6975P-C).", "Our DFT code, r²SCAN DFPT Γ-point phonons, permittivity and Born charges with their ground state (80 atoms, 3×3×3 k-mesh, further k-points of its own for the field's response): 11 s on one H100 GPU.", "pydefect, finite-size charge corrections, 19 runs: 2 to 3 s each on 4 vCPUs, summing to 44 s.", "Its runs, timed or not, include those on the perfect crystal, and the semilocal search for the defect's structures."]}}